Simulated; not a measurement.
{"formula": "Zn2BrCl3", "space_group": "Pmm2", "property": "band gap under pressure", "method": {"name": "r²SCAN+rVV10, from cells of slightly less and more volume with the shape and atoms relaxed, at 0 K", "program": "dft", "known_error": "In our tests of r²SCAN on nine mostly stiff crystals without moments, the gap's dE/d ln V was on average 1.0 eV from the measured one and its dE/dP 7 meV per GPa, though a soft crystal's error per GPa can be many times that."}, "notes": ["Its molecules, chains or layers are only weakly bound to one another, so the modulus, and any slope per GPa, is rough.", "The remaining notes are on the crystal's structure and ground state.", "The gap of a halide in r²SCAN+rVV10 is typically 25 to 35% too narrow, by our tests."], "caution": "Some of these results are doubtful; see the notes after them.", "values": {"gap_slope_with_pressure_meV_per_GPa": 53.8, "gap_slope_with_log_volume_eV": -1.02, "least_direct_gap_slope_with_log_volume_eV": -0.58, "hydrostatic_bulk_modulus_GPa": 18.9}, "structure": {"cell": {"a": 3.69, "b": 3.735, "c": 10.734}, "sites": [["Zn", "1a", 0, 0, 0], ["Zn", "1d", 0.5, 0.5, 0.4847], ["Br", "1b", 0, 0.5, 0.8594], ["Cl", "1b", 0, 0.5, 0.3607], ["Cl", "1c", 0.5, 0, 0.125], ["Cl", "1c", 0.5, 0, 0.6073]], "relaxed_in": "r²SCAN+rVV10", "starting_structure": "a calculated one from the Open Quantum Materials Database"}, "ground_state": {"method": "r²SCAN+rVV10", "program": "dft", "energy_above_hull_meV_per_atom": 4, "band_gap_eV": 3.57, "magnetic_order": "none"}, "notes_on_the_results": {"notes": ["With 2% less and more volume (steps of 0.02 in ln V), and the shape and atoms relaxed, the pressure changes by +0.42 and −0.34 GPa, which is a bulk modulus of 18.9 GPa. Each 1% of volume changes a by 0.12%, b by 0.14% and c by 0.74%.", "The r²SCAN+rVV10 gap changes by +23 meV when squeezed and by −17 meV when stretched, so dE/d ln V is −1.02 eV and dE/dP is 53.8 meV per GPa.", "The least direct gap changes by +13 meV when squeezed and by −10 meV when stretched, so its dE/d ln V is −0.58 eV and its dE/dP is 30.7 meV per GPa.", "A slope of under 1 eV in the volume is within the method's error, so even its sign is unsure."]}, "run_times": {"this_property": ["r²SCAN+rVV10 relaxation in a fixed cell, 6 runs (6 atoms, 270 k-points): from 6 s (2 steps) to 16 s (4 steps) on 16 vCPUs (Intel Xeon), summing to 60 s.", "r²SCAN+rVV10 single point with band energies, 3 runs (6 atoms, 72 k-points, bands at 48 k-points): 14 s each on 4 vCPUs (Intel Xeon), summing to 42 s.", "Together these used 19 vCPU-minutes."]}}